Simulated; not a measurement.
{"formula": "EuPd2Sn2", "space_group": "P4/nmm", "property": "magnetic ground state among collinear orders", "method": {"name": "r²SCAN", "program": "dft", "known_error": "On compounds whose moments are Eu's in our tests, it told rightly whether a magnet has a net moment or is an antiferromagnet in 40 of 65, gave a net moment to 25 of the 51 antiferromagnets, and gave moments to all 6 that have no magnetic order. Its competing phases and elements may have used one too. Put on one zero, their energies agreed within 0.13 meV per atom in nine of ten, but about one magnetic run in fifty ended in another state."}, "notes": ["The moments are spins alone, and a site's is that within a sphere whose radius is about 0.4 of its atom's shortest bond.", "The values with spin–orbit coupling rest on a further run, with no atom moved and the spins started along c. All the others leave it out.", "r²SCAN puts Eu's filled 4f levels too high, which narrows the gap of a compound of divalent Eu or closes it, and its volume can be 5% too small.", "r²SCAN can choose the wrong magnetic order in a metal."], "caution": "Some of these results are doubtful; see the notes after them.", "values": {"magnetic_order": "antiferromagnetic", "kind_of_order_is_decided_in_this_method": true, "net_moment_μB_per_formula_unit": 0.0, "site_moments_μB": {"Eu": [6.86, -6.86]}, "with_spin_orbit": {"sizes_of_spin_moments_μB": {"Eu": 6.81}}, "without_it_on_the_same_k_points": {"sizes_of_spin_moments_μB": {"Eu": 6.86}}, "list_of_orders": [{"order": "the ground state's order (spins opposed in all of the Eu–Eu pairs at 4.59 Å, half at 6.20 Å and half at 6.38 Å)", "energy_meV_per_magnetic_atom": -5.3}, {"order": "spins opposed in half of the Eu–Eu pairs at 4.59 Å, half at 6.20 Å and half at 6.38 Å", "energy_meV_per_magnetic_atom": -1.2}, {"order": "spins opposed in none of the Eu–Eu pairs at 4.59 Å, none at 6.20 Å and all at 6.38 Å", "energy_meV_per_magnetic_atom": -0.6}, {"order": "parallel spins", "energy_meV_per_magnetic_atom": 0}]}, "structure": {"origin_choice": 2, "cell": {"a": 4.589, "c": 10.77}, "sites": [["Eu", "2c", 0.25, 0.25, 0.2452], ["Pd", "2a", 0.75, 0.25, 0], ["Pd", "2c", 0.25, 0.25, 0.6314], ["Sn", "2b", 0.75, 0.25, 0.5], ["Sn", "2c", 0.25, 0.25, 0.8756]], "relaxed_in": "r²SCAN", "starting_structure": "a calculated one from the Materials Project"}, "ground_state": {"method": "r²SCAN", "program": "dft", "energy_above_hull_meV_per_atom": 0}, "notes_on_the_results": {"notes": ["By their coarse meshes of k-points, the list's energies can be several meV off.", "Spins are opposed in all of the Eu–Eu pairs at 4.59 Å and in half at 6.20 Å. The spins form alternating (110) layers, 3.2 Å apart.", "This is the lowest state found from six collinear starts. The list's distances and energies, per Eu, are from rougher runs with fewer k-points, on the structure relaxed from parallel spins. With the full k-points, and relaxed only where that promised a gain, this state lies 5.1 meV per Eu below parallel spins. Relaxing this order promised next to no gain, so its structure is the one to which the parallel start relaxed. The list leaves out further states, from +1.2 up.", "Spin–orbit coupling takes the ground state's density of states at the Fermi level from 0.63 to 0.83 per eV per atom. So large a change may come from a sharp peak, and is then unreliable."]}}